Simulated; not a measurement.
{"formula": "ScHf3Sn2C2", "space_group": "P3m1", "property": "electric field gradients and quadrupole couplings", "method": {"name": "r²SCAN", "program": "dft", "known_error": "In our tests on 74 crystals, 83 quadrupole couplings of various elements lay typically 10% from the measured ones, and within 25% four times in five, though small ones can be far off."}, "notes": ["The gradients are for atoms at rest. Vzz is the tensor's principal value of largest size. A coupling is the size of eQVzz/h, for the isotope's tabulated quadrupole moment Q (Stone, IAEA, INDC(NDS)-0833, 2021). A site's number counts its element's sites in the structure's order.", "Spin–orbit coupling is left out, which can move the gradients at and beside Hf and Sn. In our tests it moved some heavy elements' by next to nothing, and Bi's in Bi₂Se₃ by over half."], "structure": {"cell": {"a": 3.343, "c": 14.49}, "sites": [["Sc", "1a", 0, 0, 0], ["Hf", "1a", 0, 0, 0.3346], ["Hf", "1b", "1/3", "2/3", 0.5022], ["Hf", "1b", "1/3", "2/3", 0.8324], ["Sn", "1a", 0, 0, 0.6676], ["Sn", "1b", "1/3", "2/3", 0.1687], ["C", "1c", "2/3", "1/3", 0.4183], ["C", "1c", "2/3", "1/3", 0.9133]], "relaxed_in": "r²SCAN", "starting_structure": "a calculated one from the Open Quantum Materials Database"}, "values": {"sites": {"Sc": {"Vzz_1e21_V_per_m2": 1.46, "asymmetry": 0.0, "Vzz_axis": "along c", "isotope": "45Sc", "quadrupole_coupling_size_MHz": 7.74, "highest_NQR_line_MHz": 1.66}, "Hf1": {"Vzz_1e21_V_per_m2": 7.85, "asymmetry": 0.0, "isotope": "177Hf", "quadrupole_coupling_size_MHz": 639, "highest_NQR_line_MHz": 137}, "Hf2": {"Vzz_1e21_V_per_m2": 9.39, "asymmetry": 0.0, "isotope": "177Hf", "quadrupole_coupling_size_MHz": 765, "highest_NQR_line_MHz": 164}, "Hf3": {"Vzz_1e21_V_per_m2": 12.7, "asymmetry": 0.0, "isotope": "177Hf", "quadrupole_coupling_size_MHz": 1036, "highest_NQR_line_MHz": 222}, "Sn1": {"Vzz_1e21_V_per_m2": -29.6, "asymmetry": 0.0}, "Sn2": {"Vzz_1e21_V_per_m2": -32.3, "asymmetry": 0.0}, "C1": {"Vzz_1e21_V_per_m2": 0.1, "asymmetry": 0.0}, "C2": {"Vzz_1e21_V_per_m2": 0.41, "asymmetry": 0.0}}}, "ground_state": {"method": "r²SCAN", "program": "dft", "energy_above_hull_meV_per_atom": 46, "magnetic_order": "none"}, "notes_on_the_results": {"notes": ["At Hf1, Hf2, Hf3, Sn1, Sn2, C1 and C2, a coarser mesh of k-points may change the gradient by up to a quarter, or by 0.04 × 10²¹ V/m² where it is small."]}, "run_times": {"this_property": ["r²SCAN single point with electric field gradients, 2 runs (8 atoms): 18 s (1,805 k-points) and 33 s (3,042 k-points) on 16 vCPUs (AMD EPYC)."]}}